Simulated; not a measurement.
{"formula": "RhVO4", "space_group": "Cmcm", "property": "surface energy and band edges", "of": {"face": "(0 0 1)", "termination": "half a plane of Rh, with O at 0.22 Å beneath it as cut"}, "method": {"name": "r²SCAN on a slab, with HSE06 for the band edges that are marked so", "program": "dft", "known_error": "In our tests on ten faces, ionisation energies were on average 0.4 eV off in HSE06 and 0.8 in r²SCAN, and up to 1.1 and 1.7 too low (MgO), and seven faces' affinities 0.3 and 0.4 eV off on average, and up to 0.9 and 1.2; the surface energy is untested."}, "notes": ["The band edges are the crystal's own, and leave out the face's states in the gap.", "The cut leaves half of one plane on each side, and a face that ends in a whole plane can have very different values.", "The cut breaks 12.9 Rh–O (1.98 to 2.03 Å) bonds per nm², for the two new faces together.", "The slab is bare and stoichiometric. A learned potential (PET-OMat) chose its cut and starting positions, from which r²SCAN relaxed it, with its middle held. A reconstruction may have been missed."], "caution": "Some of these results are doubtful; see the notes after them.", "values": {"surface_energy_J_per_m2": 1.34, "ionisation_energy_eV": 5.68, "electron_affinity_eV": 4.91, "ionisation_energy_hse06_eV": 6.5, "electron_affinity_hse06_eV": 4.37, "gap_at_face_eV": 0.45, "empty_surface_states_below_conduction_bottom_eV": 0.32, "tensile_surface_stress_averaged_over_directions_N_per_m": 0.5, "outer_atoms_move_out_from_slab_middle_A": {"Rh": -0.28}}, "structure": {"cell": {"a": 5.555, "b": 8.363, "c": 6.203}, "sites": [["Rh", "4a", 0, 0, 0], ["V", "4c", 0, 0.3536, 0.25], ["O", "8f", 0, 0.2356, 0.0357], ["O", "8g", 0.2344, 0.9778, 0.25]], "relaxed_in": "r²SCAN", "starting_structure": "a calculated one from the Open Quantum Materials Database", "slab": {"atoms": 72, "thickness_A": 18.6, "surface_cell": {"a": 5.02, "b": 9.32, "gamma": 96.9}}}, "ground_state": {"method": "r²SCAN", "program": "dft", "energy_above_hull_meV_per_atom": 0, "magnetic_order": "none"}, "notes_on_the_results": {"notes": ["Relaxing moves O atoms by up to 1.3 Å, so the values are of a face that has rearranged, and may no longer end as it was cut.", "The band edges in HSE06 rest on its gap for the crystal, of 2.13 eV. In our tests on eight semiconductors of Ru or Ir, HSE06's gaps were 0.3 eV wider than measured on average, and r²SCAN's were the nearer in six.", "The remaining notes are on the crystal's structure and ground state.", "In our tests on compounds of Rh, Ir, Pd, Pt or Au with oxygen or a halogen, so narrow a gap in r²SCAN was typically 45 to 65% narrower than HSE06's, which may itself be too wide."]}, "run_times": {"this_property": ["The learned potential PET-OMat, first guess at the structure, which DFT may not use (12 atoms): 8 s on 4 vCPUs (AMD EPYC).", "The learned potential PET-OMat, screening and relaxations of candidate slabs, 3 runs (at most 128 atoms): from 93 s (1 face) to 10 min (13 faces) on 16 vCPUs, summing to 14 min.", "r²SCAN relaxation in a fixed cell, 10 runs (cell with vacuum): from 26 s (48 atoms, 15 k-points, 5 steps) to 1.8 min (72 atoms, 32 k-points, 5 steps) on 16 vCPUs (AMD EPYC), summing to 8.5 min.", "r²SCAN single point, 15 runs: from 10 s (48 atoms, 8 k-points, cell with vacuum) to 96 s (72 atoms, 55 k-points, cell with vacuum) on 16 vCPUs (AMD EPYC), summing to 8.1 min.", "r²SCAN single point (12 atoms, 252 k-points): 20 s on 4 vCPUs (AMD EPYC).", "r²SCAN single point with band energies, 3 runs (bands at 22 k-points, cell with vacuum): from 54 s (72 atoms, 18 k-points) to 2.8 min (60 atoms, 99 k-points) on 16 vCPUs, summing to 5.2 min.", "r²SCAN single point with band energies (12 atoms, 180 k-points, bands at 1 k-point): 9 s on 4 vCPUs (AMD EPYC).", "HSE06 single point with band energies (12 atoms, 180 k-points, bands at 1 k-point): 20 s on 16 vCPUs (AMD EPYC).", "HSE06 single point, 4 runs (cell with vacuum): from 70 s (36 atoms, 16 k-points) to 2.6 min (48 atoms, 8 k-points) on 16 vCPUs, summing to 7.8 min.", "Together these used 12 vCPU-hours.", "These runs were for 4 cuts of its faces together."]}}